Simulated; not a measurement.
{"formula": "Sr2ZnHfSe5", "space_group": "Cmc2_1", "property": "refractive index and optical absorption", "method": {"name": "r²SCAN+rVV10 by independent particles, moved to HSE06's gap, without excitons, local fields, phonons or spin–orbit coupling", "program": "dft", "known_error": "In our tests on 54 crystals with direct gaps over 1.2 eV, it missed the refractive index measured below the gap by 3% on average, while Abbe numbers were about a quarter too high, and absorption near the edge was often only half the measured."}, "notes": ["The onsets share the error of HSE06's gap. In our tests on 150 semiconductors to which it gave 1 to 4 eV, HSE06 missed the measured gap by 0.3 eV on average, and was up to about 1 eV too narrow in ionic ones."], "caution": "Some of these results are doubtful; see the notes after them.", "structure": {"cell": {"a": 4.018, "b": 17.902, "c": 12.694}, "sites": [["Sr", "4a", 0, 0.1098, 0], ["Sr", "4a", 0, 0.1251, 0.3697], ["Zn", "4a", 0, 0.4436, 0.2408], ["Hf", "4a", 0, 0.2088, 0.6654], ["Se", "4a", 0, 0.0588, 0.6331], ["Se", "4a", 0, 0.2855, 0.0232], ["Se", "4a", 0, 0.3032, 0.3106], ["Se", "4a", 0, 0.3544, 0.6801], ["Se", "4a", 0, 0.5006, 0.4081]], "relaxed_in": "r²SCAN+rVV10", "starting_structure": "a calculated one from the Alexandria database"}, "values": {"refractive_index_at_long_wavelengths": 2.62, "electronic_permittivity": 6.87, "refractive_index_at_589_nm": 2.87, "refractive_index_at_589_nm_by_polarisation": {"along a": 2.96, "along b": 2.86, "along c": 2.78}, "birefringence_at_long_wavelengths": 0.137, "birefringence_at_589_nm": 0.182, "abbe_number": null, "onset_of_direct_absorption_at_1_per_μm_eV": 1.83, "onset_above_band_gap_eV": 0.47, "onset_of_direct_absorption_at_10_per_μm_eV": 3.18, "direct_absorption_at_589_nm_per_μm": 1.5, "efficiency_of_an_ideal_solar_cell_0.5_μm_thick_by_direct_absorption_percent": 19.8}, "ground_state": {"method": "r²SCAN+rVV10", "program": "dft", "energy_above_hull_meV_per_atom": 24, "magnetic_order": "none"}, "notes_on_the_results": {"notes": ["Every transition is moved up by 0.43 eV, which makes the least direct gap 1.44 eV, as in HSE06. The band gap in HSE06 is 1.36 eV, and without phonons nothing is absorbed between the two.", "The transition across r²SCAN+rVV10's least direct gap, at Γ, is weak: its Kane energy 2|p|²/m is 0.02 eV, as a mean over polarisations (0.00 along a, 0.07 along b and 0.00 along c). The first transition at that point whose mean Kane energy is 1 eV or more lies 1.69 eV higher.", "Direct absorption that is under 1 per μm, but can still matter in a thick piece, begins at the least direct gap of 1.44 eV.", "Some polarisation reaches 1 per μm at 1.60 eV, and at 2.84 eV all of them do, a spread of 1.24 eV. By axis, it is first reached at 1.60 eV along a, 2.84 eV along b and 1.88 eV along c. In between, the strongest absorption falls back to 0.85 per μm, at 1.78 eV.", "Up to 8 eV, the mean ε₂, smoothed by 0.1 eV, has peaks of 0.99 at 2.4 eV, 9.9 at 3.5 eV and 9.5 at 6.0 eV.", "Light of 589 nm lies above the direct gap, so the index there is the real part of a complex one, which we haven't tested and which can change fast with the wavelength. The mean index rises by 0.0698 from 656 to 486 nm, for an Abbe number of 26.8, which doesn't count, since the crystal absorbs at or near those wavelengths.", "Sunlight (AM1.5G) offers 34.4 mA/cm² above the band gap of 1.36 eV, of which a film 500 nm thick on a mirror, with no reflection at its front, absorbs 20.5 by direct transitions. With only the radiative loss of a perfect absorber with that gap, a film's efficiency would be 19.8%.", "Spin–orbit coupling, which is left out, narrows the least direct gap by 0.09 eV, and may move the onsets by as much.", "The remaining notes are on the crystal's structure and ground state.", "At its size, the gap in r²SCAN+rVV10 is typically 20 to 40% too narrow, by our tests, and can be under half the real one."]}, "run_times": {"this_property": ["HSE06 single point with band energies (18 atoms, 60 k-points, bands at 2 k-points): 57 s on 32 vCPUs (AMD EPYC).", "r²SCAN+rVV10 single point with independent-particle optics (18 atoms, 80 k-points, 251 bands, k·p interpolation between the k-points): 72 s on 16 vCPUs (AMD EPYC).", "r²SCAN+rVV10 single point with independent-particle optics (18 atoms, 80 k-points, 1 k-point for the optics, 58 empty bands): 51 s on 16 vCPUs (AMD EPYC).", "Together these used 63 vCPU-minutes."]}}